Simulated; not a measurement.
{"formula": "MnIn2SnCl6", "space_group": "R-3", "property": "band gap", "method": {"name": "HSE06, without phonons or spin–orbit coupling, but for the values that name the coupling", "program": "dft", "known_error": "We have no test on such magnets, and in our tests on 44 magnetic insulators of 3d metals HSE06 missed the measured gap by 0.7 eV on average."}, "notes": ["Whether the gap is direct is judged in the zone of the magnetic cell, which is twice as large as the crystal's primitive cell and folds its bands.", "Excitations within a partly filled d shell can absorb light far below this gap.", "That is with the moments along c, and is only an estimate, since a magnet's band edges may be other states in the two methods.", "The remaining notes are on the crystal's structure and ground state.", "r²SCAN+U+rVV10 can choose the wrong magnetic order, or give one to a crystal that really has none."], "structure": {"cell": {"a": 7.529, "c": 17.043}, "sites": [["Mn", "3a", 0, 0, 0], ["In", "6c", 0, 0, 0.2334], ["Sn", "3b", 0, 0, 0.5], ["Cl", "18f", 0.0319, 0.4383, 0.7526]], "relaxed_in": "r²SCAN+U+rVV10 (U = 1.7 eV on Mn)", "starting_structure": "a calculated one from the Alexandria database"}, "values": {"band_gap_eV": 3.24, "gap_type": "indirect", "least_direct_gap_eV": 3.37, "band_gap_with_spin_orbit_eV": 3.21, "sizes_of_the_largest_moments_within_atomic_spheres_μB": {"Mn": 4.47}}, "ground_state": {"method": "r²SCAN+U+rVV10", "program": "dft", "energy_above_hull_meV_per_atom": 65, "band_gap_eV": 2.68, "band_gap_with_spin_orbit_eV": 2.65, "magnetic_order": "antiferromagnetic"}, "notes_on_the_results": {"notes": ["The gap with spin–orbit coupling is HSE06's, less the 0.03 eV that the coupling takes from the gap in r²SCAN+U+rVV10 on this structure."]}, "run_times": {"this_property": ["HSE06 single point with band energies (20 atoms, 18 k-points, bands at 7 k-points, spin-polarised): 36 s on 32 vCPUs (AMD EPYC)."]}}